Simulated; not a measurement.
{"formula": "TlPt2Se3", "space_group": "P-3m1", "property": "refractive index and optical absorption", "method": {"name": "r²SCAN by independent particles, moved to HSE06's gap, without excitons, local fields, phonons or spin–orbit coupling", "program": "dft", "known_error": "In our tests on 54 crystals with direct gaps over 1.2 eV, it missed the refractive index measured below the gap by 3% on average, while Abbe numbers were about a quarter too high, and absorption near the edge was often only half the measured."}, "notes": ["The onsets share the error of HSE06's gap. In our tests on nine compounds of Pd, Pt or Ir without moments, none an oxide, fluoride or chloride, HSE06 missed the measured gap by 0.3 eV on average, either way.", "Coordinates of k are in the reciprocal axes of the conventional cell."], "caution": "Some of these results are doubtful; see the notes after them.", "values": {"refractive_index_at_long_wavelengths": 3.93, "electronic_permittivity": 15.4, "refractive_index_at_589_nm": 4.22, "refractive_index_at_589_nm_by_polarisation": {"across c": 4.74, "along c": 2.96}, "birefringence_at_long_wavelengths": 0.148, "birefringence_at_589_nm": 1.774, "abbe_number": null, "onset_of_direct_absorption_at_1_per_μm_eV": 1.13, "onset_above_band_gap_eV": 0.13, "onset_of_direct_absorption_at_10_per_μm_eV": 1.47, "direct_absorption_at_589_nm_per_μm": 51, "efficiency_of_an_ideal_solar_cell_0.5_μm_thick_by_direct_absorption_percent": 27.8}, "structure": {"cell": {"a": 7.465, "c": 6.019}, "sites": [["Tl", "2d", "1/3", "2/3", 0.3448], ["Pt", "1a", 0, 0, 0], ["Pt", "3e", 0.5, 0, 0], ["Se", "6i", 0.1695, 0.8305, 0.7916]], "relaxed_in": "r²SCAN", "starting_structure": "a calculated one from the Materials Project"}, "ground_state": {"method": "r²SCAN", "program": "dft", "energy_above_hull_meV_per_atom": 0, "magnetic_order": "none"}, "notes_on_the_results": {"notes": ["Every transition is moved up by 0.29 eV, which makes the least direct gap 1.13 eV, as in HSE06. The band gap in HSE06 is 0.99 eV, and without phonons nothing is absorbed between the two.", "The transition across r²SCAN's least direct gap, at a point near k = (0, 0.43, 0.07), is allowed: its Kane energy 2|p|²/m is 1.46 eV, as a mean over polarisations (0.73 across c and 2.9 along c).", "The polarisations' onsets lie close together: their spread, from where one reaches 1 per μm to where all do, is 0.01 eV.", "Up to 8 eV, the mean ε₂, smoothed, has peaks of 20 at 2.0 eV, 17 at 2.7 eV and 7.5 at 6.7 eV.", "Light of 589 nm lies above the direct gap, so the index there is the real part of a complex one, which we haven't tested and which can change fast with the wavelength. The mean index doesn't rise from 656 nm to 486, where it is 4.91 and 3.80, so it has no Abbe number.", "Sunlight (AM1.5G) offers 48.7 mA/cm² above the band gap of 0.99 eV, of which a film 500 nm thick on a mirror, with no reflection at its front, absorbs 43.2 by direct transitions. With only the radiative loss of a perfect absorber with that gap, a film's efficiency would be 27.8%.", "Spin–orbit coupling, which is left out, narrows the least direct gap by 0.09 eV, and may move the onsets by as much.", "The remaining notes are on the crystal's structure and ground state.", "Without spin–orbit coupling, a narrow gap in r²SCAN of a compound of Sb, Te, Hg or Tl can be too wide as well as too narrow."]}, "run_times": {"this_property": ["HSE06 single point with band energies (12 atoms, 80 k-points, bands at 8 k-points): 55 s on 16 vCPUs (AMD EPYC).", "HSE06 single point (12 atoms, 80 k-points): 70 s on 16 vCPUs (AMD EPYC).", "r²SCAN single point with independent-particle optics, 2 runs (12 atoms, 150 k-points): 22 s (1 k-point for the optics, 39 empty bands) and 15 min (74 empty bands) on 4 vCPUs (AMD EPYC).", "Together these used 93 vCPU-minutes."]}}